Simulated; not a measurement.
{"formula": "FeCo3", "space_group": "P4/mmm", "property": "surface energy and work function", "of": {"face": "(0 0 1)", "terminations": ["Co, with Co at 1.73 Å and Fe at 3.63 Å beneath it as cut", "Co, with Fe at 1.89 Å beneath it as cut"]}, "method": {"name": "r²SCAN on a slab", "program": "dft", "known_error": "In our r²SCAN tests on four faces of Fe and Ni, work functions were 0.25 to 1.0 eV too low, and Fe's mean surface energy matched measurement; other magnets' are untested."}, "notes": ["The slab was started in the crystal's magnetic order, and no other was tried at the face.", "The surface stress is rough: in our test on one face of a metal, it went from 0.8 to 1.9 N/m with the mesh and the thickness.", "The moments are sizes, for each element's outermost atoms, however deep those lie. Each is within a sphere whose radius is about 0.4 of its atom's shortest bond, so a change in that bond at the face changes the value by that alone.", "The cut breaks 65.4 Co–Co (2.46 Å) bonds per nm², for the two new faces together.", "The slab's two sides differ, so its energy and stress are their means, and any pair of numbers is in the order of the terminations.", "The slab is bare and stoichiometric. A learned potential (PET-OMat) chose its cut and starting positions, from which r²SCAN relaxed it, with its middle held. A reconstruction may have been missed, and no other thickness was tried.", "The remaining notes are on the crystal's structure and ground state.", "r²SCAN puts the magnetic metals Cr, Fe and Co too low in energy beside many of their compounds, so one that has been made can seem unstable, most of all where that element is among its competing phases.", "r²SCAN can give a metal moments that are too large, or that the real one lacks, and can choose the wrong order."], "caution": "The crystal's structure or ground state is in some doubt; see the notes after the results.", "structure": {"cell": {"a": 2.473, "c": 7.252}, "sites": [["Fe", "1a", 0, 0, 0], ["Co", "1b", 0, 0, 0.5], ["Co", "2h", 0.5, 0.5, 0.261]], "relaxed_in": "r²SCAN", "starting_structure": "a calculated one from the Materials Project", "slab": {"atoms": 8, "thickness_A": 14.5, "surface_cell": {"a": 2.47, "b": 2.47, "gamma": 90.0}}}, "values": {"mean_surface_energy_J_per_m2": 2.58, "work_function_eV": [4.42, 4.48], "mean_tensile_surface_stress_averaged_over_directions_N_per_m": 2.3, "outer_atoms_move_out_from_slab_middle_A": [{"Co": -0.07}, {"Co": -0.05}], "moment_within_spheres_of_topmost_atoms_μB": [{"Co": 2.02, "Fe": 2.89}, {"Co": 2.01, "Fe": 2.88}], "their_moment_within_spheres_in_the_crystal_μB": [{"Co": 1.91, "Fe": 2.9}, {"Co": 1.94, "Fe": 2.9}]}, "ground_state": {"method": "r²SCAN", "program": "dft", "energy_above_hull_meV_per_atom": 110, "magnetic_order": "ferromagnetic"}, "notes_on_the_results": {"notes": ["Another cut of this face gives 2.54 J/m², as the mean of its two sides.", "The remaining notes are on the crystal's structure and ground state.", "Another structure of this formula, one from the Materials Project in space group Pm-3m, lies 14 meV per atom below the crystal."]}, "run_times": {"this_property": ["The learned potential PET-OMat, first guess at the structure, which DFT may not use (4 atoms): 11 s on 4 vCPUs (Intel Xeon).", "The learned potential PET-OMat, screening and relaxations of candidate slabs, 3 runs (at most 96 atoms): from 16 s (1 face) to 1.7 min (14 faces) on 16 vCPUs (AMD EPYC), summing to 2.5 min.", "r²SCAN relaxation in a fixed cell, 5 runs (spin-polarised, cell with vacuum): from 19 s (8 atoms, 225 k-points, 6 steps) to 1.8 min (40 atoms, 45 k-points, 5 steps) on 16 vCPUs (AMD EPYC), summing to 5.0 min.", "r²SCAN single point, 4 runs (spin-polarised): from 34 s (8 atoms, 2,376 k-points) to 1.9 min (40 atoms, 88 k-points, cell with vacuum) on 16 vCPUs (AMD EPYC), summing to 5.7 min.", "r²SCAN single point, 5 runs (spin-polarised): from 32 s (4 atoms, 4,356 k-points) to 98 s (4 atoms, 4,928 k-points) on 4 vCPUs (AMD EPYC), summing to 5.2 min.", "Together these used 3.9 vCPU-hours.", "These runs were for 5 cuts of its faces together."]}}